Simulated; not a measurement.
{"formula": "Eu2CdZn", "space_group": "P4/mmm", "property": "electric field gradients and quadrupole couplings", "method": {"name": "r²SCAN", "program": "dft", "known_error": "In our tests on 74 crystals, none a known magnet or with a U, 83 quadrupole couplings lay typically 10% from the measured ones, but small ones can be far off, and in four salts with nearly degenerate d orbitals Fe's Mössbauer splittings were mostly 1.6 to 3 times too large."}, "notes": ["The gradients are for atoms at rest. Vzz is the tensor's principal value of largest size. A coupling is the size of eQVzz/h, for the isotope's tabulated quadrupole moment Q (Stone, IAEA, INDC(NDS)-0833, 2021).", "Spin–orbit coupling is left out, which can move the gradients at and beside Eu. In our tests it moved some heavy elements' by next to nothing, and Bi's in Bi₂Se₃ by over half.", "We haven't compared a gradient at Eu with measurement, so the known error doesn't cover it.", "The gradients are those of the magnetic state, whose order, uneven filling of the orbitals or slight distortion can give a site a gradient or an asymmetry that the structure's symmetry forbids. Where it makes a site's atoms differ, the largest is given. An NQR line leaves out the hyperfine field of that order, which would split it.", "The remaining notes are on the crystal's structure and ground state.", "r²SCAN puts Eu's filled 4f levels too high, which narrows the gap of a compound of divalent Eu or closes it, and its volume can be 5% too small.", "r²SCAN can choose the wrong magnetic order in a metal."], "caution": "Some of these results are doubtful; see the notes after them.", "values": {"sites": {"Eu": {"Vzz_1e21_V_per_m2": -1.3, "asymmetry": 0.0, "isotope": "151Eu", "quadrupole_coupling_size_MHz": 28.4, "highest_NQR_line_MHz": 8.52}, "Cd": {"Vzz_1e21_V_per_m2": -1.53, "asymmetry": 0.0}, "Zn": {"Vzz_1e21_V_per_m2": 0.3, "asymmetry": 0.0, "Vzz_axis": "along c", "isotope": "67Zn", "quadrupole_coupling_size_MHz": 0.873, "highest_NQR_line_MHz": 0.262}}}, "structure": {"cell": {"a": 3.817, "c": 7.606}, "sites": [["Eu", "2g", 0, 0, 0.2648], ["Cd", "1c", 0.5, 0.5, 0], ["Zn", "1d", 0.5, 0.5, 0.5]], "relaxed_in": "r²SCAN", "starting_structure": "a calculated one from the Alexandria database"}, "ground_state": {"method": "r²SCAN", "program": "dft", "energy_above_hull_meV_per_atom": 2, "magnetic_order": "antiferromagnetic"}, "notes_on_the_results": {"notes": ["At Eu and Cd, a coarser mesh of k-points may change the gradient by up to a quarter, or by 0.04 × 10²¹ V/m² where it is small.", "The remaining notes are on the crystal's structure and ground state.", "Learned potentials relaxed some other structures of this formula and put them higher, and DFT didn't calculate them, so one may still be lower."]}, "run_times": {"this_property": ["r²SCAN single point with electric field gradients, 2 runs (8 atoms, spin-polarised): 18 s (1,792 k-points) and 32 s (864 k-points) on 16 vCPUs."]}}